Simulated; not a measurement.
{"formula": "SrCd2Sb2", "space_group": "P-3m1", "property": "the gap in a hybrid made for molecules, with unscreened exchange at long range", "method": {"name": "a long-range corrected hybrid, starting from the crystal as relaxed in r²SCAN+rVV10", "program": "dft", "settings": {"hybrid": "CAM-B3LYP"}, "run_in": "CAM-B3LYP", "as_run": ["The DFT code calculated the crystal as relaxed in r²SCAN+rVV10, with no atom moved, in CAM-B3LYP, which has 19% exact exchange at short range and 65% at long range, with parameters fitted to molecules."], "in_general": "CAM-B3LYP (Yanai et al., 2004) and LC-ωPBE (Vydrov and Scuseria, 2006) lack a crystal's screening. Spin–orbit coupling and zero-point motion are left out. Allowing for those, in our tests CAM-B3LYP's gaps were 1 to 3 eV too wide in semiconductors and main-group oxides, and LC-ωPBE's 4 to 5, reaching 5 and 7 with partly filled d shells. CAM-B3LYP was within about 1 eV in alkali halides and alkaline-earth fluorides. The DFT code gives the levels and the moments. Our own scripts find the band edges, taking levels between the k-mesh's points from a like hybrid of shorter range."}, "notes": ["The DFT code calculated the crystal as relaxed in r²SCAN+rVV10, with no atom moved, in CAM-B3LYP, which has 19% exact exchange at short range and 65% at long range, with parameters fitted to molecules."], "values": {"band_gap_by_CAM-B3LYP_in_eV": 2.71}, "structure": {"cell": {"a": 4.723, "c": 7.816}, "sites": [["Sr", "1a", 0, 0, 0], ["Cd", "2d", "1/3", "2/3", 0.3691], ["Sb", "2d", "1/3", "2/3", 0.7496]], "relaxed_in": "r²SCAN+rVV10", "starting_structure": "a measured one from the Crystallography Open Database"}, "notes_on_the_results": {"notes": ["Band gap (CAM-B3LYP): 2.71 eV, indirect, from Γ to a point near k = (0, 0, 0.09). At their nearest, the two edges' k-points lie 0.08 Å⁻¹ apart. The least direct gap is 2.72 eV, at Γ. r²SCAN+rVV10's own gap is 0.38 eV, and its least direct gap is 0.43 eV. Here k is in the reciprocal axes of the conventional cell."]}, "run_times": {"this_calculation": ["CAM-B3LYP single point (5 atoms, 144 k-points): 37 s on 16 vCPUs (Intel Xeon).", "The DFT code, double-range-separated hybrid single point with band energies (5 atoms, 144 k-points, bands at 3 k-points): 1.8 min on 16 vCPUs (Intel Xeon).", "Together these used 39 vCPU-minutes."]}}